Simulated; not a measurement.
{"formula": "LaInO3", "space_group": "Pnma", "property": "relaxed structure and ground state", "method": {"name": "r²SCAN+rVV10", "program": "dft", "in_general": "The crystal is relaxed with density functional theory in a plane-wave PAW code, using r²SCAN+rVV10, with spin. That is r²SCAN, a meta-GGA functional, with the nonlocal rVV10 term for dispersion forces. DFT starts from a learned potential's guess (PET-MAD or PET-OMat) where that lies near the starting structure, and from the starting structure too where the guess goes far. A few collinear magnetic orders are tried wherever a moment survives, and the relaxation keeps the starting symmetry unless such an order lowers it. All this is at 0 K, for perfectly ordered crystals, without zero-point energy, spin–orbit coupling or a Hubbard U."}, "values": {"volume_Å3_per_atom": 13.94, "density_g_per_cm3": 7.19, "formation_energy_eV_per_atom": -2.863, "cohesive_energy_eV_per_atom": 5.95, "band_gap_eV": 3.54, "least_direct_gap_eV": 3.54, "magnetic_order": "none"}, "structure": {"cell": {"a": 5.934, "b": 8.217, "c": 5.719}, "sites": [["La", "4c", 0.0535, 0.25, 0.4848], ["In", "4a", 0, 0, 0], ["O", "4c", 0.4561, 0.25, 0.6123], ["O", "8d", 0.1981, 0.5592, 0.6955]], "relaxed_in": "r²SCAN+rVV10", "starting_structure": "a measured one from the Crystallography Open Database", "before_relaxation": {"space_group": "Pnma", "cell": {"a": 5.94, "b": 8.216, "c": 5.723}, "sites": [["La", "4c", 0.0551, 0.25, 0.4831], ["In", "4a", 0, 0, 0], ["O", "4c", 0.471, 0.25, 0.615], ["O", "8d", 0.209, 0.5623, 0.692]]}}, "measured": ["Measured at 295 K: a = 5.940 Å, b = 8.216 Å and c = 5.723 Å (Park et al., Acta Crystallographica C, 2003; COD 2013696). The relaxed volume is 0.2% smaller. In the measured cell, the relaxed fractional coordinates put every atom within 0.09 Å of its measured place."], "notes_on_the_results": {"notes": ["Relaxed LaInO₃: space group Pnma, 20 atoms in the primitive cell, 13.94 Å³ per atom, 7.19 g/cm³", "Neighbours: La has 8 O at 2.38 to 2.94 Å [1 more O at 3.46 Å]. In has 6 O (2 at 2.16 and 4 at 2.17 Å) [InO₆ octahedron]. O1 has 2 In at 2.17 Å and 2 La at 2.38 and 2.50 Å. O2 has 2 In at 2.16 and 2.17 Å (145° apart) and 3 La (1 at 2.40, 1 at 2.71 and 1 at 2.94 Å). The shortest La–In distance is 3.35 Å.", "Formation energy: −2.863 eV per atom, from double hcp La (space group P6_3/mmc), fcc In (space group Fm-3m) and O₂ molecules.", "Magnetism: no moments survive from a start with parallel spins.", "Band gap (r²SCAN+rVV10): 3.54 eV, direct, at Γ."]}, "run_times": {"this_calculation": ["r²SCAN+rVV10 single point, 2 runs (20 atoms): 11 s (36 k-points, spin-polarised) and 21 s (150 k-points) on 4 vCPUs.", "r²SCAN+rVV10 relaxation (20 atoms, 36 k-points, 5 steps): 11 s on 4 vCPUs (Intel Xeon 6975P-C).", "r²SCAN+rVV10 single point with band energies, 2 runs (20 atoms, 36 k-points): 12 s (bands at 4 k-points) and 23 s (bands at 72 k-points) on 4 vCPUs (Intel Xeon 6975P-C).", "Together these used 5.2 vCPU-minutes."]}}